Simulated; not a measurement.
{"formula": "Rb3Ce(PO4)2", "space_group": "P-3m1", "property": "orbital make-up of the electronic states", "method": {"name": "r²SCAN+U (U = 1 eV on Ce), with Löwdin's projections of the states", "program": "dft", "known_error": "We haven't tested it with a U on an f shell, and without a U another choice of orbitals often changes a share by 10 to 60% of itself, and typically moves a centre by 0.1 eV, or by 0.3 for an early metal's d and 0.7 for a metal's p."}, "notes": ["The DFT code projects the states on free atoms' orbitals, made orthogonal by Löwdin's method, and our own script averages over energy, so counts and shares are approximate.", "A shell's centre is the mean energy of the middle 80% of its filled states, over all its element's atoms, and its marks are the means around their 10% and 90% points. Its count includes its share of the bonds, so a formally empty shell has one too.", "What a shell has below the lowest energy that is counted, as in the 2s bands of N, O and F, is left out, so its count can be short.", "Energies are from the valence-band top, and states are counted down to −12 eV, or −17 for Rb 4p. A shell may have gaps between its marks, so its centre is a mean and needn't be a level. Weight in a distant band can pull a mark far out, and the centre too.", "The U lowers the filled states of the shell that it acts on and raises the empty ones, so these figures depend on its size.", "The shares of the highest filled and the lowest empty state are means over any states that are degenerate with them. Those within 0.3 eV can differ, since a flatter band nearby can outweigh that state.", "The rest of the states lies in shells that aren't named, such as most elements' outer s, or in no orbital, as between the atoms. Most metals' empty p shells aren't projected on, so their neighbours' counts and shares take in part of that weight.", "The d shell of Ce is wide enough to take in part of the neighbours' states, so its weight in the filled states can be too high.", "These states are calculated without spin–orbit coupling, which would split Ce 4f and Rb 4p.", "The remaining notes are on the crystal's structure and ground state.", "In our tests on UO₂, CeO₂ and CeF₃, the gap in r²SCAN+U was about 1 to 3 eV too narrow (against the measured gaps in Chen and Kaltsoyannis, J. Phys. Chem. C 126, 11426, 2022; Lukens et al., Chemical Science, 2023; and Itoh et al., Journal of Luminescence, 2009).", "r²SCAN+U can choose the wrong magnetic order, or give one to a crystal that really has none."], "caution": "The crystal's structure or ground state is in some doubt; see the notes after the results.", "values": {"filled_shells": {"Rb 4p": {"electrons_per_atom": 6.0, "centre_eV": -11.42, "lower_mark_eV": -11.8, "upper_mark_eV": -11.1}, "Ce 5d": {"electrons_per_atom": 1.2, "centre_eV": -5.95, "lower_mark_eV": -9.8, "upper_mark_eV": -3.2}, "Ce 4f": {"electrons_per_atom": 1.2, "centre_eV": -0.3, "lower_mark_eV": -4.3, "upper_mark_eV": 0.0}, "P 3p": {"electrons_per_atom": 1.1, "centre_eV": -6.85, "lower_mark_eV": -7.9, "upper_mark_eV": -5.1}, "O 2p": {"electrons_per_atom": 5.0, "centre_eV": -4.59, "lower_mark_eV": -7.7, "upper_mark_eV": -2.6}}, "shares_within_0.3_eV_of_the_valence_band_top_percent": {"Ce 4f": 100}, "shares_within_0.3_eV_of_the_conduction_band_bottom_percent": {"Ce 4f": 96, "O 2p": 2, "the rest": 2}, "shares_of_the_highest_filled_state_percent": {"Ce 4f": 100}, "shares_of_the_lowest_empty_state_percent": {"Ce 4f": 96, "O 2p": 1, "the rest": 3}, "other_spins_edge_below_the_valence_band_top_eV": 2.33, "other_spins_edge_above_the_conduction_band_bottom_eV": 0.8, "top_and_bottom_have_opposite_spins": false}, "structure": {"cell": {"a": 5.85, "c": 8.099}, "sites": [["Rb", "1a", 0, 0, 0], ["Rb", "2d", "1/3", "2/3", 0.2585], ["Ce", "1b", 0, 0, 0.5], ["P", "2d", "1/3", "2/3", 0.7394], ["O", "2d", "1/3", "2/3", 0.9258], ["O", "6i", 0.1896, 0.8104, 0.671]], "relaxed_in": "r²SCAN+U (U = 1 eV on Ce)", "starting_structure": "a calculated one from the Alexandria database"}, "ground_state": {"method": "r²SCAN+U", "program": "dft", "energy_above_hull_meV_per_atom": 0, "magnetic_order": "ferromagnetic", "kind_of_order_is_decided_in_this_method": false}, "notes_on_the_results": {"notes": ["The highest energy at which Rb 4p holds most of the states is −11.16 eV, and the next band begins 1.35 eV above that.", "The remaining notes are on the crystal's structure and ground state.", "The magnetic order is undecided, since the lowest states are too close to rank with confidence.", "The electrons with a U may settle in several states, and this is the lowest that a search found in this cell."]}, "run_times": {"this_property": ["r²SCAN+U single point with density of states (14 atoms, 75 k-points, 847-point k-mesh for the density of states, spin-polarised): 28 s on 16 vCPUs (AMD EPYC)."]}}